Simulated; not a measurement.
{"formula": "C8H5F3O2", "space_group": "P2_1/c", "property": "effective masses", "method": {"name": "r²SCAN+rVV10 without spin–orbit coupling or phonons, as the bare bands' conductivity masses, averaged over each edge's carriers at 300 K", "program": "The DFT code and BoltzTraP2 26.3.1", "known_error": "We have no test on crystals of molecules or on bands as narrow as its electrons', whose masses depend strongly on the functional, and whose real carriers often hop as small polarons."}, "notes": ["A carrier's mass is the harmonic mean over directions.", "The distance to the next band is the least at one k-point, among the states within 0.1 eV of the edge.", "Values are capped at 50 mₑ. A heavier mass is only rough, and the interpolation's noise can make it far too light.", "Coordinates of k are in the reciprocal axes of the conventional cell.", "The remaining notes are on the crystal's structure and ground state.", "In a crystal of molecules, the gap in r²SCAN+rVV10 was typically 35 to 45% narrower than by G₀W₀ in our tests."], "values": {"electron_mass_mₑ": 10, "electron_masses_by_direction_mₑ": {"at 4° from a": 4.2, "along b": 33, "at 4° from the normal to the ab plane": 33}, "electron_density_of_states_mass_mₑ": 9.7, "effective_density_of_conduction_states_at_300_K_per_cm3": 7.6e+20, "conduction_bottom_at": "near k = (0.02, 0, 0.31)", "distance_to_the_next_conduction_band_eV": 0.0, "hole_mass_mₑ": 2.7, "hole_masses_by_direction_mₑ": {"along a": 0.93, "normal to the ab plane": "over 50", "along b": "over 50"}, "hole_density_of_states_mass_mₑ": 7.0, "effective_density_of_valence_states_at_300_K_per_cm3": 4.7e+20, "valence_top_at": "zone-boundary point k = (0.5, 0, 0)", "distance_to_the_next_valence_band_eV": 0.0}, "structure": {"cell": {"a": 4.681, "b": 20.264, "c": 7.784, "beta": 108.5}, "sites": [["C", "4e", -0.0182, 0.1038, 0.4887], ["C", "4e", 0.0124, 0.1751, 0.7408], ["C", "4e", 0.1322, 0.6557, 0.937], ["C", "4e", 0.2373, 0.071, 0.594], ["C", "4e", 0.2695, 0.1426, 0.8472], ["C", "4e", 0.3501, 0.5494, 0.6235], ["C", "4e", 0.3835, 0.089, 0.7736], ["C", "4e", 0.4158, 0.169, 0.0362], ["H", "4e", 0.0733, 0.7167, 0.7037], ["H", "4e", 0.1277, 0.5887, 0.15], ["H", "4e", 0.0612, 0.0134, 0.1483], ["H", "4e", 0.3332, 0.6816, 0.0164], ["H", "4e", 0.3248, 0.0302, 0.5367], ["O", "4e", 0.24, 0.5511, 0.4573], ["O", "4e", 0.2439, 0.5116, 0.7259], ["F", "4e", 0.2864, 0.6801, 0.4254], ["F", "4e", 0.2975, 0.2278, 0.0596], ["F", "4e", 0.3779, 0.129, 0.1654]], "relaxed_in": "r²SCAN+rVV10", "starting_structure": "a measured one from the Crystallography Open Database"}, "ground_state": {"method": "r²SCAN+rVV10", "program": "dft", "energy_above_hull_meV_per_atom": 226, "magnetic_order": "none"}, "notes_on_the_results": {"notes": ["Holes, whose edge lies at the zone-boundary point k = (0.5, 0, 0): 0.93 mₑ along a, 60 normal to the ab plane and 140 along b, with a harmonic mean of 2.74. Their density-of-states mass, with all bands and valleys, is 7.03 mₑ. At the edge's own wavevector, the next band lies 0.01 eV lower. Among the states within 0.1 eV of the edge, that vertical distance falls to zero.", "The remaining notes are on the crystal's structure and ground state.", "Its volume ends 8% smaller than in the measured structure from which it began. The calculation leaves out thermal and zero-point expansion."]}, "run_times": {"this_property": ["r²SCAN+rVV10 single point with band energies, 6 runs (72 atoms, 18 k-points): from 17 s (bands at 1 k-point) to 3.4 min (bands at 320 k-points) on 16 vCPUs, summing to 8.9 min.", "BoltzTraP2, band interpolation and Boltzmann transport (72 atoms, 10 bands, 469 irreducible k-points): 5 s on 4 vCPUs (AMD EPYC).", "Together these used 2.4 vCPU-hours."]}}